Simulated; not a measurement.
{"formula": "KSrCoH6", "space_group": "F-43m", "property": "point defect", "of": {"defect": "Co vacancy"}, "method": {"name": "r²SCAN supercell at one k-point, searched from several starting structures in PBEsol, corrected for its size, and set against HSE06's band edges", "program": "VASP 6.6.1, with our DFT code for the band edges and the permittivity, and pydefect 0.10.1 for the correction"}, "notes": ["Only the nearest neighbours are listed, so longer bonds may be left out.", "The remaining notes are on the crystal's structure and ground state.", "The gap in r²SCAN is typically 20 to 30% too narrow, by our tests."], "caution": "Some of these results are doubtful; see the notes after them.", "values": {"stable_charges": null, "transition_levels": null, "formation_energy_with_fermi_level_at_valence_band_top_eV": null, "formation_energy_with_fermi_level_in_mid_gap_eV": null}, "structure": {"cell": {"a": 7.536}, "sites": [["K", "4a", 0, 0, 0], ["Sr", "4b", 0.5, 0.5, 0.5], ["Co", "4c", 0.25, 0.25, 0.25], ["H", "24g", 0.0448, 0.25, 0.25]], "relaxed_in": "r²SCAN", "starting_structure": "a calculated one, made by putting other elements into a structure from the Materials Project or the Crystallography Open Database and relaxing it with the learned potential PET-OMat"}, "ground_state": {"method": "r²SCAN", "program": "our DFT code", "energy_above_hull_meV_per_atom": 0, "magnetic_order": "none"}, "notes_on_the_results": {"notes": ["Charges from +1 to −3 were calculated, in a supercell of 72 atoms whose images lie 10.7 Å apart. There, at one mean-value k-point, away from Γ, VASP relaxed 19 defect structures with PBEsol, and then, with r²SCAN, the best at each charge that the defect held. A relaxation stops, often at its first step in the second functional, once it is predicted to gain under 4 meV more in the first or 8 meV in the second, and that gain is counted. One that runs out of steps may have up to 50 meV left. The size correction (after Kumagai and Oba) uses a static permittivity of 7.7.", "The band edges are HSE06's, by our DFT code, 4.4 eV apart. Aligned by the mean electrostatic potential, HSE06's valence-band top lies 1.50 eV below r²SCAN's, and its conduction-band bottom 0.50 eV above r²SCAN's, whose gap is 2.37 eV with the supercell's settings. Unless it is said below, a deep level stays put while those edges move, so its depth changes by that edge's shift.", "The defect's levels aren't settled, since at a charge of −2 a run didn't finish or didn't settle.", "The study goes on without counting those runs of the defect, so none of the numbers below is settled. That leaves no calculated state at a charge of −2, though one there may be stable. It may lie far lower, so any formation energy below may be far too high, and any charge beyond those that were calculated is a guess. As the Fermi level rises through the gap, the defect's charge goes from +1 to −1. (+1/−1) lies 3.49 eV above the valence-band top and 0.88 eV below the conduction-band bottom. It takes more than one electron at once (negative U), and there the charge 0 lies 0.68 eV higher by a hydrogen-like estimate.", "At a charge of −1, one H atom nearby moves 2.2 Å, into the empty site, and then has 1 H at 0.80 Å. At a charge of +1, one H atom nearby moves 3.3 Å, into the empty site, and then has 1 H at 0.80 Å.", "Formation energy, not settled: 2.51 eV with the Fermi level in mid-gap (0.32 eV at the valence-band top and 2.93 eV at the conduction-band bottom), with a chemical potential, counted from the element at 0 K, of 0.00 eV for Co, in equilibrium with elemental Co, solid KH from the Materials Project and solid Sr₂CoH₆ (structure by analogy). By these energies the crystal can't form from H₂ at 1000 K and 1 bar (−0.71 eV for H), so the growth that needs the least of that gas is taken, whether or not it is the best.", "At a charge of +1 and −2 at least one starting structure didn't settle, or rearranged the whole cell, and is left out. At a charge of −1 or above, the vacancy's holes can bond the anions around it in many ways. So further starting structures brought those anions together, or moved one towards the empty site. The most promising new structures, if any, were also relaxed in r²SCAN, and count where it finds them clearly lower. A still lower one isn't ruled out."], "on_the_method": {"known_error": "This sort of defect wasn't checked systematically, but donors' levels deeper than 0.1 eV were 0.4 eV from measured ones on average, and anion vacancies' 0.6 eV; formation energies were 0.5 eV off for Schottky and Frenkel pairs, nearly all in halides, and a like calculation of neutral oxygen vacancies was 0.8 eV off."}}, "run_times": {"this_property": ["Our DFT code, r²SCAN single point (9 atoms, 5×5×5 k-mesh): 6 s on 4 vCPUs (Intel Xeon).", "Our DFT code, HSE06 single point with band energies (9 atoms, 5×5×5 k-mesh, bands at 2 k-points): 15 s on 16 vCPUs (Intel Xeon).", "Our DFT code, r²SCAN single point with band energies (9 atoms, 6×6×6 k-mesh, bands at 4 k-points): 9 s on 4 vCPUs (Intel Xeon).", "Our DFT code, r²SCAN DFPT Γ-point phonons, permittivity and Born charges with their ground state (9 atoms, 5×5×5 k-mesh, further k-points of its own for the field's response): 47 s on 4 vCPUs (Intel Xeon).", "pydefect, finite-size charge corrections, 17 runs: 2 to 4 s each on 4 vCPUs, summing to 45 s.", "Its runs, timed or not, include those on the perfect crystal, and any on an element, but not those behind its hull of competing phases."]}}